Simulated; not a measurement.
{"series": "HCOOH* → HCOO* + H* on Ir(111)", "what_changes": "the layer that covers the face", "about": "These values are gathered from the members' own records, and the series may have further members that aren't given here. A pair of members is compared in the methods that have both. The methods disagree on it if two put it in opposite orders, each by more than any stated margin, and it's otherwise too close to tell if one is within that margin. Signs are counted likewise. A percentage is null where the mean size is within the margin. Agreement between methods doesn't show that they're right.", "quantities": [{"quantity": "the top above the free molecule, in eV", "methods_and_checks": ["Plane-wave PAW DFT. rev-vdW-DF2 made the structures and vibrations, from starts that learned potentials proposed, and r²SCAN+rVV10, optB88-vdW and RPBE are single points on those structures. optB88-vdW is close kin to rev-vdW-DF2, so their agreement shows little. RPBE has no dispersion, so it binds large fragments too weakly, to the slab and to each other. A star marks what is adsorbed. Energies are electronic, with no zero-point energy unless they say so. PET-MAD ran with D3 dispersion. A covered cell keeps its whole layer, and no barrier to getting through that is counted. Against 15 barriers of small molecules on Ru, Rh, Ir and NiAl, derived from measurements (three are those of functionals that match molecular beams, one of them RPBE), the mean absolute error was 0.41 eV (46% of the mean size) in rev-vdW-DF2, 0.50 (55%) in r²SCAN+rVV10, 0.35 (39%) in optB88-vdW and 0.16 (18%) in RPBE. On average rev-vdW-DF2 put the 7 from the gas 0.56 eV (77%) too low, the 5 splittings on the surface 0.29 eV (31%) too low and the 3 recombinations 0.28 eV (22%) too high. In rev-vdW-DF2, 29 differences between them of over 0.2 eV (0.87 on average) were 58% off, and 86% had the right sign. So rev-vdW-DF2 missed our pass mark (0.2 eV and 25%, with differences under 50% off and 85% right in sign). RPBE met it. Trends between faces are barely tested. No measured case had a halogen, a precursor or a large ligand, or was on Mo or a silicide. That check is of clean faces. Among spectators only two values were checked, water's binding among O on Ru and CO's barrier to burning among O on Rh (with 0.44 of a layer, against the measured 0.5), and the mean absolute error was 0.18 eV (20% of the mean size) in rev-vdW-DF2, 0.33 (37%) in r²SCAN+rVV10, 0.18 (21%) in optB88-vdW and 0.27 (30%) in RPBE. These are too few for a pass."], "members": [{"member": "none", "rev-vdW-DF2": -0.35, "r²SCAN+rVV10": -0.55, "optB88-vdW": -0.38, "RPBE": 0.37}, {"member": "(EtCp)*, 2 in the cell, or 1.2 a nm² (EtCp is ethylcyclopentadienyl, C7H9)", "note": "Its own record lists doubts.", "rev-vdW-DF2": -0.47, "r²SCAN+rVV10": -0.66, "optB88-vdW": -0.52, "RPBE": 0.37}, {"member": "(Cp)*, 3 in the cell, or 1.9 a nm² (Cp is cyclopentadienyl, C5H5)", "note": "Its own record lists doubts. ", "rev-vdW-DF2": -0.44, "r²SCAN+rVV10": -0.64, "optB88-vdW": -0.49, "RPBE": 0.44}, {"member": "(EtCp)*, 3 in the cell, or 1.9 a nm² (EtCp is ethylcyclopentadienyl, C7H9)", "note": "Its own record lists doubts.", "rev-vdW-DF2": -0.44, "r²SCAN+rVV10": -0.64, "optB88-vdW": -0.48, "RPBE": 0.55}, {"member": "(MeCp)*, 3 in the cell, or 1.9 a nm² (MeCp is methylcyclopentadienyl, C6H7)", "note": "Its own record lists doubts.", "rev-vdW-DF2": -0.46, "r²SCAN+rVV10": -0.64, "optB88-vdW": -0.52, "RPBE": 0.41}, {"member": "acac*, 3 in the cell, or 1.9 a nm² (acac is acetylacetonate, C5H7O2)", "note": "Its own record lists doubts.", "rev-vdW-DF2": -0.4, "r²SCAN+rVV10": -0.54, "optB88-vdW": -0.47, "RPBE": 0.27}, {"member": "hfac*, 3 in the cell, or 1.9 a nm² (hfac is hexafluoroacetylacetonate, C5HO2F6)", "note": "Its own record lists doubts.", "rev-vdW-DF2": -0.27, "r²SCAN+rVV10": -0.5, "optB88-vdW": -0.38, "RPBE": 0.66}, {"member": "Me-amd*, 4 in the cell, or 2.5 a nm² (Me-amd is N,N'-dimethylacetamidinate, C4H9N2)", "note": "Its own record lists doubts.", "rev-vdW-DF2": -0.47, "r²SCAN+rVV10": -0.65, "optB88-vdW": -0.54, "RPBE": 0.5}, {"member": "CH2CHCH2*, 3 in the cell, or 2.9 a nm²", "note": "Its own record lists doubts.", "rev-vdW-DF2": -0.51, "r²SCAN+rVV10": -0.73, "optB88-vdW": -0.55, "RPBE": 0.56}, {"member": "PF3*, 3 in the cell, or 2.9 a nm²", "note": "Its own record lists doubts.", "rev-vdW-DF2": -0.36, "r²SCAN+rVV10": -0.56, "optB88-vdW": -0.42, "RPBE": 0.5}, {"member": "acac*, 5 in the cell, or 3.1 a nm² (acac is acetylacetonate, C5H7O2)", "note": "Its own record lists doubts. ", "RPBE": 1.71}, {"member": "CO*, 4 in the cell, or 3.9 a nm²", "note": "Its own record lists doubts.", "rev-vdW-DF2": -0.2, "r²SCAN+rVV10": -0.44, "optB88-vdW": -0.23, "RPBE": 0.74}, {"member": "CO*, 8 in the cell, or 7.8 a nm²", "note": "Its own record lists doubts. ", "rev-vdW-DF2": -0.05, "r²SCAN+rVV10": -0.31, "optB88-vdW": -0.1, "RPBE": 1.19}, {"member": "Cl*, 8 in the cell, or 7.8 a nm²", "note": "Its own record lists doubts.", "rev-vdW-DF2": 0.72, "r²SCAN+rVV10": 0.6, "optB88-vdW": 0.72, "RPBE": 1.98}, {"member": "F*, 12 in the cell, or 11.6 a nm²", "note": "Its own record lists doubts.", "rev-vdW-DF2": -0.7, "r²SCAN+rVV10": -1.02, "optB88-vdW": -0.73, "RPBE": 0.45}]}]}